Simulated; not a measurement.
{"formula": "Ca2SiO4", "space_group": "Pnma", "property": "lattice thermal conductivity", "of": {"temperature_K": 300}, "method": {"name": "the phonons' Boltzmann equation with three-phonon, four-phonon and isotope scattering, and wave-like tunnelling between branches, on forces from r²SCAN", "program": "The DFT code, phono3py 4.13 and FourPhonon 1.3, with our own scripts for the force constants", "known_error": "In our test of r²SCAN near 300 K on 44 crystals that are bonded in three dimensions, it lay typically 13% above single crystals' measured values and 50% above polycrystals', and one in ten was off by a factor of 2."}, "notes": ["The conductivity is a mean over directions, for the perfect lattice as it is at 0 K, whether or not that survives to this temperature.", "The force constants were fitted to the forces in 50 randomly displaced supercells, with Born charges found by perturbation theory with r²SCAN.", "The strongest bonds set the cubic forces' share, which says little of a loosely held atom.", "The carriers' medians are weighted by the heat that each mode carries, and that of the free path needn't be the product of the other two. These medians follow whichever modes still carry the heat, so more scattering can raise them.", "Branches are counted from the lowest at each wavevector.", "The phonons' mesh has 189 wavevectors, and a listed mode's share of the heat is that of all its equivalent wavevectors together. The modes nearest Γ also stand for the longer waves that the mesh misses, so their shares, and those of the lowest frequencies, depend on the mesh.", "Tunnelling between branches is in the conductivity, and is left out of the shares of the heat and of the medians. Tunnelling isn't calculated again for any figure in grains, with one isotope or without four-phonon scattering.", "The grains' walls are taken to scatter every phonon.", "Wavevectors q are in the reciprocal axes of the conventional cell.", "The remaining notes are on the crystal's structure and ground state.", "The gap in r²SCAN is typically 20 to 30% too narrow, by our tests."], "structure": {"cell": {"a": 11.208, "b": 6.747, "c": 5.075}, "sites": [["Ca", "4a", 0, 0, 0], ["Ca", "4c", 0.2193, 0.25, 0.4904], ["Si", "4c", 0.4036, 0.25, 0.9272], ["O", "4c", 0.0391, 0.25, 0.7027], ["O", "4c", 0.4073, 0.25, 0.2475], ["O", "8d", 0.1623, 0.5555, 0.297]], "relaxed_in": "r²SCAN", "starting_structure": "a measured one from the Crystallography Open Database"}, "values": {"conductivity_W_per_m_K": 7.4, "conductivity_by_axis_W_per_m_K": {"a": 5.3, "b": 8.1, "c": 8.9}, "isotopically_pure_conductivity_W_per_m_K": 7.6, "conductivity_in_100_nm_grains_W_per_m_K": 5.2, "lattice_thermal_diffusivity_mm2_per_s": 3.4, "isochoric_heat_capacity_MJ_per_m3_K": 2.17, "heat_carriers": {"median_free_path_nm": 30, "median_speed_km_per_s": 3.7, "median_lifetime_ps": 8.1, "percent_of_heat_capacity_that_carries_half_the_heat": 1.2}, "frequency_below_which_heat_is_carried_cm-1": {"50%": 83, "90%": 192}, "percent_of_heat_by_frequency_cm-1": {"0 to 50": 18, "50 to 100": 43, "100 to 150": 19, "150 to 200": 12, "200 to 250": 3, "250 to 300": 1, "over 300": 4}, "percent_of_heat_by_branch": {"1": 24, "2": 18, "3": 16, "4": 5, "5": 6, "6": 3, "7 to 84": 28}, "modes_that_carry_the_most_heat": [{"branch": 3, "at": "q = (0, 0, 1/9)", "equivalent_wavevectors": 2, "frequency_cm-1": 58, "speed_km_per_s": 7.8, "lifetime_ps": 29, "percent_of_heat": 4.5}, {"branch": 3, "at": "q = (1/3, 0, 0)", "equivalent_wavevectors": 2, "frequency_cm-1": 64, "speed_km_per_s": 6.0, "lifetime_ps": 21, "percent_of_heat": 3.0}, {"branch": 1, "at": "q = (1/3, 0, 1/9)", "equivalent_wavevectors": 4, "frequency_cm-1": 46, "speed_km_per_s": 3.7, "lifetime_ps": 37, "percent_of_heat": 2.9}, {"branch": 1, "at": "q = (0, 1/7, 1/9)", "equivalent_wavevectors": 4, "frequency_cm-1": 42, "speed_km_per_s": 4.1, "lifetime_ps": 36, "percent_of_heat": 2.8}, {"branch": 3, "at": "q = (0, 1/7, 1/9)", "equivalent_wavevectors": 4, "frequency_cm-1": 80, "speed_km_per_s": 7.7, "lifetime_ps": 9.4, "percent_of_heat": 2.5}, {"branch": 3, "at": "q = (0, 1/7, 0)", "equivalent_wavevectors": 2, "frequency_cm-1": 51, "speed_km_per_s": 7.1, "lifetime_ps": 20, "percent_of_heat": 2.4}, {"branch": 1, "at": "q = (0, 1/7, 0)", "equivalent_wavevectors": 2, "frequency_cm-1": 29, "speed_km_per_s": 4.1, "lifetime_ps": 57, "percent_of_heat": 2.4}, {"branch": 1, "at": "q = (1/3, 1/7, 1/9)", "equivalent_wavevectors": 8, "frequency_cm-1": 53, "speed_km_per_s": 3.7, "lifetime_ps": 17, "percent_of_heat": 2.2}], "heat_capacity_weighted_anharmonic_linewidth_percent_of_frequency": 1.5, "cubic_forces_at_classical_thermal_displacements_percent_of_harmonic": 14, "four_phonon_percent_of_heat_carrying_phonons_scattering": 4, "tunnelling_percent_of_conductivity": 6}, "ground_state": {"method": "r²SCAN", "program": "dft", "energy_above_hull_meV_per_atom": 0, "magnetic_order": "none"}, "notes_on_the_results": {"notes": ["The conductivity would be 4% higher without four-phonon scattering, and unchanged in the relaxation-time approximation.", "Our own correction for the longest sound waves, which phono3py's mesh samples poorly, gives 14% of the conductivity.", "A separate calculation of its harmonic spectrum, by frozen waves, found no imaginary mode at its own wavevectors."]}, "run_times": {"this_property": ["Drawing of randomly displaced supercells: 2 s on 4 vCPUs (Intel Xeon).", "r²SCAN single point, 50 runs: from 9 s (84 atoms, 3 k-points) to 94 s (140 atoms, 6 k-points) on 16 vCPUs, summing to 17 min.", "r²SCAN single point, 4 runs (84 atoms, 2 k-points): 14 to 34 s each on 4 vCPUs, summing to 78 s.", "r²SCAN DFPT permittivity and Born charges with their ground state (28 atoms, 24 k-points): 2.8 min on 16 vCPUs (AMD EPYC).", "phono3py and FourPhonon, phonon Boltzmann transport with three-phonon scattering and randomly sampled four-phonon processes, after a fit of force constants to given forces (28 atoms, 189 three-phonon q-points): 4.5 min on 16 vCPUs (AMD EPYC).", "Together these used 6.7 vCPU-hours."]}}